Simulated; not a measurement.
{"formula": "LiBaPuO5", "space_group": "C2/c", "property": "magnetic ordering temperature, exchange couplings and magnons", "method": {"name": "r²SCAN+U (U = 1 eV on Pu) fit to collinear orders' energies, with a classical Monte Carlo", "program": "The DFT code and UppASD 6.0.2", "known_error": "Our tests had too few crystals with such spins to give its error."}, "notes": ["These values belong to the calculated collinear order, which may well not be the real one, and another order would have others.", "The couplings are from the energies of collinear orders, with the relaxed crystal held. 16 runs were made, in cells of up to 32 atoms. The k-meshes have 20 to 45 points.", "The Curie–Weiss temperature is much rougher than an ordering temperature, and can have the wrong sign where couplings compete.", "With the same couplings, quantum spins S would have mean-field and Curie–Weiss temperatures (S + 1)/S times as large as these classical ones.", "With a U the couplings and magnons may still be too strong. Classical spins order too low, which can hide that in the temperature.", "The remaining notes are on the crystal's structure and ground state.", "With spin–orbit coupling a gap in r²SCAN+U is usually too narrow, so it needn't be nearer the real one than the gap without.", "r²SCAN+U can choose the wrong magnetic order, or give one to a crystal that really has none."], "caution": "Some of these results are doubtful; see the notes after them.", "structure": {"cell": {"a": 7.125, "b": 9.687, "c": 8.046, "beta": 113.52}, "sites": [["Li", "4e", 0, 0.3031, 0.25], ["Ba", "4e", 0, 0.6681, 0.25], ["Pu", "4a", 0, 0, 0], ["O", "4e", 0, 0.9346, 0.25], ["O", "8f", 0.0864, 0.1882, 0.0864], ["O", "8f", 0.2184, 0.4442, 0.4137]], "relaxed_in": "r²SCAN+U (U = 1 eV on Pu)", "starting_structure": "a calculated one from the Alexandria database"}, "values": {"neel_temperature_K": null}, "ground_state": {"method": "r²SCAN+U", "program": "dft", "energy_above_hull_meV_per_atom": 46, "magnetic_order": "antiferromagnetic"}, "notes_on_the_results": {"notes": ["Because of the f moments of Pu, none of the figures below is given as a value.", "They are fitted to E = −Σ J e·e over pairs of unit vectors, so a positive J favours parallel spins. There are 7 couplings, out to 8.0 Å, which take in those of longer bonds. Of the couplings, 1 is too small to tell from none, and taken as none. The fit has no separate term for one bond within that reach, at 7.99 Å, so its coupling is either missing or taken in by others. The fit misses the energies by 0.00 meV per spin, where those energies span 6.1 meV per spin. The spins are Pu 1.0 μB, by the orders' net moments. Spin–orbit coupling is left out, and the functional describes the f moments of Pu badly, so what follows may be far from the truth.", "The chief couplings in meV, each with the first atom's number of such neighbours and how their spins lie: Pu–Pu −2.86 (2 at 4.02 Å, opposed), −0.09 (2 at 6.01 Å, parallel), +0.02 (2 at 6.01 Å, parallel), −0.01 (4 at 6.40 Å, opposed), −0.10 (2 at 6.64 Å, opposed), +0.08 (2 at 8.05 Å, parallel).", "All of one atom's couplings add up to: Pu +5.99 meV. In such a sum each counts as positive where it favours this order. In the model, parallel spins lie 5.9 meV per spin above this order, with the structure held.", "Cooled in UppASD, the model ends in another collinear order, 0.10 meV per spin below this order. That gain is 3.3% of the cooled state's energy. In that state the Pu–Pu pairs at 6.01 Å that are parallel in this order have a mean cosine of −1.00, and the Pu–Pu pairs at 6.40 Å that are opposed in this order have a mean cosine of +1.00.", "In a classical Monte Carlo (UppASD) the cooled state orders at 7.3 K, against 24 K in mean field. That state isn't the collinear order that was calculated. In one direction its order has next to no stiffness, since its layers or chains are hardly coupled or since couplings cancel, and a lone layer or chain of such spins never quite orders. So the Monte Carlo's figure is only an estimate: the temperature at which the order spreads across the finite sample that was simulated, or across one of its layers. Whether and where the real crystal orders would depend on its anisotropy and on quantum fluctuations, which are left out. The Curie–Weiss temperature is −23 K for these classical spins.", "The remaining notes are on the crystal's structure and ground state.", "The ground state's moments on plutonium are the spins alone, without the orbital moments that spin–orbit coupling brings. The real moments on plutonium, and their order, may be quite different, or they may vanish."]}, "run_times": {"this_property": ["r²SCAN+U single point, 15 runs (spin-polarised): from 21 s to 86 s (both of those: 32 atoms, 24 k-points) on 16 vCPUs, summing to 12 min.", "r²SCAN+U single point (16 atoms, 45 k-points, spin-polarised): 30 s on 4 vCPUs (Intel Xeon).", "UppASD, classical Heisenberg Monte Carlo temperature scan with the model's ground state (2 spins and 14 couplings per cell, supercells of some thousands of spins): 25 s on 16 vCPUs (Intel Xeon).", "Together these used 3.3 vCPU-hours."]}}